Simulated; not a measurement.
{"formula": "K2Li2PuS4", "space_group": "C2/m", "property": "orbital make-up of the electronic states", "method": {"name": "r²SCAN, with Löwdin's projections of the states", "program": "our DFT code", "known_error": "In our tests on 61 crystals, our DFT code and VASP agreed within 0.05 eV on a centre and 1 point on a share nine times in ten, but another choice of orbitals often changes a share by 10 to 60% of itself, and typically moves a centre by 0.1 eV, or by 0.3 for an early metal's d and 0.7 for a metal's p."}, "notes": ["Our DFT code projects the states on free atoms' orbitals, made orthogonal by Löwdin's method, and our own script averages over energy, so counts and shares are approximate.", "A shell's centre is the mean energy of the middle 80% of its filled states, over all its element's atoms, and its marks are the means around their 10% and 90% points. Its count includes its share of the bonds, so a formally empty shell has one too.", "Energies are from the valence-band top, and states are counted down to −12 eV, or −17 for K 3p, Pu 6d and S 3p. A shell may have gaps between its marks, so its centre is a mean and needn't be a level. Weight in a distant band can pull a mark far out, and the centre too.", "In reality the 5f states of Pu are much changed by spin–orbit coupling and by correlation, which are left out, so their figures are only a rough guide.", "The shares of the highest filled and the lowest empty state are means over any states that are degenerate with them. Those within 0.3 eV can differ, since a flatter band nearby can outweigh that state.", "The rest of the states lies in shells that aren't named, such as most elements' outer s, or in no orbital, as between the atoms. Most metals' empty p shells aren't projected on, so their neighbours' counts and shares take in part of that weight.", "The d shell of Pu is wide enough to take in part of the neighbours' states, so its weight in the filled states can be too high.", "The remaining notes are on the crystal's structure and ground state.", "A partly filled 5f shell has several states in r²SCAN, and a calculation can end in one that is up to 0.1 eV per atom above the lowest, with another gap and another ranking of the magnetic orders.", "r²SCAN puts the filled 5f levels of plutonium too high and the empty ones too low, so the real gap may be much wider than r²SCAN's.", "With spin–orbit coupling a gap in r²SCAN is usually too narrow, so it needn't be nearer the real one than the gap without.", "r²SCAN can choose the wrong magnetic order, or give one to a crystal that really has none."], "caution": "The crystal's structure or ground state is in some doubt; see the notes after the results.", "structure": {"cell": {"a": 14.696, "b": 4.075, "c": 7.438, "beta": 110.31}, "sites": [["K", "4i", 0.1379, 0, 0.5618], ["Li", "4i", 0.3179, 0, 0.012], ["Pu", "2a", 0, 0, 0], ["S", "4i", 0.1949, 0, 0.1692], ["S", "4i", 0.4833, 0, 0.2305]], "relaxed_in": "r²SCAN", "starting_structure": "a calculated one from the Alexandria database"}, "values": {"filled_shells": {"K 3p": {"electrons_per_atom": 6.0, "centre_eV": -13.23, "lower_mark_eV": -13.3, "upper_mark_eV": -13.1}, "Pu 6d": {"electrons_per_atom": 2.4, "centre_eV": null, "lower_mark_eV": null, "upper_mark_eV": -1.4}, "Pu 5f": {"electrons_per_atom": 5.0, "centre_eV": -1.1, "lower_mark_eV": -1.9, "upper_mark_eV": -0.2}, "S 3p": {"electrons_per_atom": 4.9, "centre_eV": -1.54, "lower_mark_eV": -2.6, "upper_mark_eV": -0.5}}, "shares_within_0.3_eV_of_the_valence_band_top_percent": {"Pu 5f": 50, "S 3p": 46, "the rest": 3}, "shares_within_0.3_eV_of_the_conduction_band_bottom_percent": {"Pu 5f": 80, "S 3p": 16, "Pu 6d": 1, "the rest": 3}, "shares_of_the_highest_filled_state_percent": {"Pu 5f": 53, "S 3p": 46, "the rest": 2}, "shares_of_the_lowest_empty_state_percent": {"Pu 5f": 85, "S 3p": 12, "the rest": 3}}, "ground_state": {"method": "r²SCAN", "program": "our DFT code", "energy_above_hull_meV_per_atom": 3, "magnetic_order": "antiferromagnetic"}, "notes_on_the_results": {"notes": ["Part of Pu 6d lies far down, among the s bands, which pull its lower mark down to −11.4 eV, and can pull its centre too, which comes out at −4.04 eV, so neither is given as a value.", "The highest energy at which K 3p holds most of the states is −13.09 eV, and the next band begins 1.10 eV above that.", "The remaining notes are on the crystal's structure and ground state.", "The ground state's moments on plutonium are the spins alone, without the orbital moments that spin–orbit coupling brings. The real moments on plutonium, and their order, may be quite different, or they may vanish."]}, "run_times": {"this_property": ["Our DFT code, r²SCAN single point with density of states (18 atoms, 5×5×5 k-mesh, 576-point k-mesh for the density of states, spin-polarised): 2.9 min on 16 vCPUs (Intel Xeon)."]}}